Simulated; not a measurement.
{"formula": "Sr4CmTi5O15", "space_group": "C2/m", "property": "plasma frequency and Fermi velocity", "method": {"name": "r²SCAN+U (U = 1.4 eV on Ti)", "program": "The DFT code and BoltzTraP2 26.3.1", "known_error": "In our tests on 28 metals, its plasma frequencies missed the measured ones by 13% in the median and were mostly too high, most of all in the magnets Fe and FeSn, at 1.7 and 2.6 times the measured."}, "notes": ["BoltzTraP2 interpolated the bands from 1569 irreducible k-points. The sums over the Fermi surface are at 300 K, without spin–orbit coupling. The plasma frequency is Drude's, unscreened. All electrons are taken to have one mean free path λ, which isn't calculated. Correlations that make electrons heavier are left out.", "In reality an actinide's 5f bands are much changed by spin–orbit coupling and by correlation, which are left out, so these figures are only a rough guide wherever those bands reach the Fermi level.", "These figures depend on the U, and this method can leave a real Mott insulator metallic.", "These are the figures of the magnetic order that is given, and can change much with that order.", "The remaining notes are on the crystal's structure and ground state.", "Nearly all the compounds of Cm from which the hull is built are copies of like elements' compounds, so a missing competing phase is likelier than usual.", "r²SCAN+U can choose the wrong magnetic order, or give one to a crystal that really has none."], "caution": "The crystal's structure or ground state is in some doubt; see the notes after the results.", "structure": {"cell": {"a": 16.578, "b": 5.532, "c": 6.77, "beta": 105.74}, "sites": [["Sr", "4i", 0.1997, 0, 0.8002], ["Sr", "4i", 0.3995, 0, 0.6002], ["Cm", "2a", 0, 0, 0], ["Ti", "2c", 0, 0, 0.5], ["Ti", "4i", 0.2001, 0, 0.3017], ["Ti", "4i", 0.3999, 0, 0.0991], ["O", "2b", 0, 0.5, 0], ["O", "4f", 0.25, 0.25, 0.5], ["O", "4i", 0.0991, 0, 0.3988], ["O", "4i", 0.2988, 0, 0.1939], ["O", "8j", 0.0483, 0.2463, 0.706], ["O", "8j", 0.1451, 0.2453, 0.1]], "relaxed_in": "r²SCAN+U (U = 1.4 eV on Ti)", "starting_structure": "a guess, made by putting other elements into another crystal's structure, with its cell estimated from like compounds, by learned potentials and a fit to DFT's volumes"}, "values": {"plasma_frequency_eV": 1.82, "rms_fermi_velocity_1e5_m_per_s": 3.21, "resistivity_times_mean_free_path_1e-16_ohm_m2": 50.4, "lowest_plasma_frequency_eV": 1.76, "highest_plasma_frequency_eV": 1.9, "resistivity_times_mean_free_path_along_best_axis_1e-16_ohm_m2": 46.9, "resistivity_times_mean_free_path_along_worst_axis_1e-16_ohm_m2": 52.8, "spin_polarisation_of_current_percent": -88}, "ground_state": {"method": "r²SCAN+U", "program": "dft", "energy_above_hull_meV_per_atom": 14, "magnetic_order": "ferromagnetic"}, "notes_on_the_results": {"notes": ["The plasma frequency is 1.90 eV along b, 1.79 at 21° from [10−1] and 1.76 at 25° from [101], with a root mean square of 1.82.", "The resistivity times λ is 46.9 × 10⁻¹⁶ Ω m² along b, 51.9 at 21° from [10−1] and 52.8 at 26° from [101], with a harmonic mean of 50.4.", "The mean plasma frequency is 0.44 eV for the majority spin and 1.76 eV for the minority spin, which add in squares. In these sums the two spins have 0.03 and 0.12 states per eV and atom, with root-mean-square velocities of 1.78 and 3.46 × 10⁵ m/s. With one relaxation time, the current's spin polarisation is 88%, in favour of the minority spin.", "The remaining notes are on the crystal's structure and ground state.", "The ground state's Fermi level lies about 0.4 eV above a gap of about 2.4 eV, with 1 electron between them for every 25 atoms. A functional without exact exchange, or a high symmetry, can spread out a carrier that the real crystal traps.", "The crystal comes out as a metal with its U, which suits insulators: a U favours moments, and an order of charges or orbitals that would open a gap can be missed."]}, "run_times": {"this_property": ["r²SCAN+U single point with band energies, 12 runs (25 atoms, 384 k-points, spin-polarised): from 3.4 min (bands at 195 k-points) to 12 min (bands at 320 k-points) on 16 vCPUs (Intel Xeon), summing to 92 min.", "BoltzTraP2, band interpolation and Boltzmann transport, 4 runs (25 atoms, 10 bands): from 3 s (80 irreducible k-points) to 9 s (1,569 irreducible k-points) on 4 vCPUs, summing to 19 s.", "Together these used 24 vCPU-hours."]}}